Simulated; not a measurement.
{"series": "Si on P's site in different crystals", "what_changes": "the host, in order of its band gap", "about": "These values are gathered from the members' own records, and the series may have further members that aren't given here. A pair of members is compared in the methods that have both. The methods disagree on it if two put it in opposite orders, each by more than any stated margin, and it's otherwise too close to tell if one is within that margin. Signs are counted likewise. A percentage is null where the mean size is within the margin. Agreement between methods doesn't show that they're right.", "quantities": [{"quantity": "the donor level, at which it stops being positive, in eV below the conduction-band bottom", "methods_and_checks": ["Each member is one guest atom in a supercell at one k-point, corrected for the cell's size, and usually by a larger cell in r²SCAN, which in narrow gaps has four. With VASP its structures were searched for in PBEsol and relaxed in r²SCAN, with rVV10 where that is named. The hybrids HSE06 and DD-RSH-CAM, in our DFT code, start mainly from those and from each other's, and r²SCAN's levels are set against HSE06's band edges, so the three aren't independent. Spin–orbit coupling is left out. Where an element has several sites, members may be on different ones. A value that isn't settled is left out, and the members' own records have further doubts. On 104 measured levels r²SCAN was 14% of the gap off on average, which passed our mark. It missed on 3d metals on a site and in Ge. On 105 measured levels HSE06 was 13% of the gap off on average, which passed our mark. It missed on 3d metals on a site, on interstitials and in Ge. On 98 measured levels DD-RSH-CAM was 16% of the gap off on average, which passed our mark. It missed on 3d metals on a site, on interstitials, in Ge, on single acceptors, on interstitial hydrogen and on 3d metals. The tests of the method as it's run here weren't blind: the calculation, and our rules for which values count, were refined after results on those cases had been seen, though nothing was fitted to them. In earlier blind tests against measurement, all three passed our mark on hydrogen and missed it on single donors, and r²SCAN passed it on 3d metals and missed it on single acceptors. A level in the gap is never negative, so the tally of signs says nothing here."], "members": [{"member": "In4AsP3 (P-43m)", "note": "None was found in each method. It has no larger supercell."}, {"member": "InP (F-43m)", "note": "None is counted, though there may be one, in r²SCAN+rVV10 and HSE06.", "DD-RSH-CAM": 1.27}, {"member": "BP (F-43m)", "note": "None was found in r²SCAN. It isn't settled in HSE06 and DD-RSH-CAM."}, {"member": "GaP (F-43m)", "note": "None was found in r²SCAN. None is counted, though there may be one, in HSE06 and DD-RSH-CAM."}, {"member": "Ga3AlP4 (P-43m)", "note": "None was found in each method. It has no larger supercell."}, {"member": "InAlP2 (P-4m2)", "note": "It has no larger supercell.", "r²SCAN": 2.2, "HSE06": 2.23, "DD-RSH-CAM": 2.24}, {"member": "AlP (F-43m)", "note": "It isn't settled in r²SCAN.", "HSE06": 2.07, "DD-RSH-CAM": 2.14}, {"member": "GaAl3P4 (P-43m)", "r²SCAN": 2.05, "HSE06": 2.13, "DD-RSH-CAM": 2.15}, {"member": "InAl3P4 (P-43m)", "r²SCAN": 2.18, "HSE06": 2.2, "DD-RSH-CAM": 2.24}], "agreement": {"margin": 0.05, "all methods": {"on_each_member's_sign": {"agree": 4, "disagree": 0}, "on_each_pair's_order": {"agree": 4, "disagree": 0, "too_close_to_tell": 2}}, "HSE06 against DD-RSH-CAM": {"on_each_member's_sign": {"agree": 4, "disagree": 0}, "on_each_pair's_order": {"agree": 4, "disagree": 0, "too_close_to_tell": 2}, "mean_difference": -0.035, "mean_absolute_difference_as_percent_of_the_mean_size": 1.6, "mean_absolute_difference_in_changes_between_members_as_percent_of_their_mean_size": 51.3}, "r²SCAN against DD-RSH-CAM": {"on_each_member's_sign": {"agree": 3, "disagree": 0}, "on_each_pair's_order": {"agree": 2, "disagree": 0, "too_close_to_tell": 1}, "mean_difference": -0.0667, "mean_absolute_difference_as_percent_of_the_mean_size": 3.0, "mean_absolute_difference_in_changes_between_members_as_percent_of_their_mean_size": 66.7}}}, {"quantity": "the acceptor level, at which it turns negative, in eV above the valence-band top", "methods_and_checks": ["Each member is one guest atom in a supercell at one k-point, corrected for the cell's size, and usually by a larger cell in r²SCAN, which in narrow gaps has four. With VASP its structures were searched for in PBEsol and relaxed in r²SCAN, with rVV10 where that is named. The hybrids HSE06 and DD-RSH-CAM, in our DFT code, start mainly from those and from each other's, and r²SCAN's levels are set against HSE06's band edges, so the three aren't independent. Spin–orbit coupling is left out. Where an element has several sites, members may be on different ones. A value that isn't settled is left out, and the members' own records have further doubts. On 104 measured levels r²SCAN was 14% of the gap off on average, which passed our mark. It missed on 3d metals on a site and in Ge. On 105 measured levels HSE06 was 13% of the gap off on average, which passed our mark. It missed on 3d metals on a site, on interstitials and in Ge. On 98 measured levels DD-RSH-CAM was 16% of the gap off on average, which passed our mark. It missed on 3d metals on a site, on interstitials, in Ge, on single acceptors, on interstitial hydrogen and on 3d metals. The tests of the method as it's run here weren't blind: the calculation, and our rules for which values count, were refined after results on those cases had been seen, though nothing was fitted to them. In earlier blind tests against measurement, all three passed our mark on hydrogen and missed it on single donors, and r²SCAN passed it on 3d metals and missed it on single acceptors. A level in the gap is never negative, so the tally of signs says nothing here."], "members": [{"member": "In4AsP3 (P-43m)", "note": "It has no larger supercell.", "r²SCAN+rVV10": 0.13, "HSE06": 0.07, "DD-RSH-CAM": 0.14}, {"member": "InP (F-43m)", "r²SCAN+rVV10": 0.19, "HSE06": 0.3, "DD-RSH-CAM": 0.39}, {"member": "BP (F-43m)", "note": "It is probably shallower than is given in r²SCAN. It isn't settled in HSE06 and DD-RSH-CAM.", "r²SCAN": 0.21}, {"member": "GaP (F-43m)", "r²SCAN": 0.21, "HSE06": 0.33, "DD-RSH-CAM": 0.43}, {"member": "Ga3AlP4 (P-43m)", "note": "It has no larger supercell.", "r²SCAN": 0.32, "HSE06": 0.26, "DD-RSH-CAM": 0.34}, {"member": "InAlP2 (P-4m2)", "note": "It has no larger supercell.", "r²SCAN": 0.71, "HSE06": 0.63, "DD-RSH-CAM": 0.74}, {"member": "AlP (F-43m)", "note": "It rests on a trapped carrier's orbital in r²SCAN.", "r²SCAN": 0.93, "HSE06": 0.74, "DD-RSH-CAM": 0.87}, {"member": "GaAl3P4 (P-43m)", "r²SCAN": 0.74, "HSE06": 0.64, "DD-RSH-CAM": 0.74}, {"member": "InAl3P4 (P-43m)", "r²SCAN": 0.77, "HSE06": 0.68, "DD-RSH-CAM": 0.8}], "agreement": {"margin": 0.05, "all methods": {"on_each_member's_sign": {"agree": 8, "disagree": 0}, "on_each_pair's_order": {"agree": 22, "disagree": 1, "too_close_to_tell": 5}}, "DD-RSH-CAM against HSE06": {"on_each_member's_sign": {"agree": 8, "disagree": 0}, "on_each_pair's_order": {"agree": 23, "disagree": 0, "too_close_to_tell": 5}, "mean_difference": 0.1, "mean_absolute_difference_as_percent_of_the_mean_size": 21.9, "mean_absolute_difference_in_changes_between_members_as_percent_of_their_mean_size": 8.4}, "r²SCAN against HSE06": {"on_each_member's_sign": {"agree": 6, "disagree": 0}, "on_each_pair's_order": {"agree": 11, "disagree": 1, "too_close_to_tell": 3}, "mean_difference": 0.0667, "mean_absolute_difference_as_percent_of_the_mean_size": 19.5, "mean_absolute_difference_in_changes_between_members_as_percent_of_their_mean_size": 48.6}, "r²SCAN+rVV10 against HSE06": {"on_each_member's_sign": {"agree": 2, "disagree": 0}, "on_each_pair's_order": {"agree": 1, "disagree": 0}, "mean_difference": -0.025, "mean_absolute_difference_as_percent_of_the_mean_size": 45.9, "mean_absolute_difference_in_changes_between_members_as_percent_of_their_mean_size": 73.9}}}, {"quantity": "formation energy from the elements at 0 K, with the Fermi level in mid-gap, in eV", "methods_and_checks": ["The guest comes from its element at 0 K, and any atom that it replaces returns to its own, so no compound limits their chemical potentials. The Fermi level is in the middle of HSE06's gap, and each method has its own lowest charge there. The elements have r²SCAN's structures and magnetic orders in each method, but for weak moments and moves worth under 0.05 eV, and any change that r²SCAN found in a larger supercell is added in each. Unless it's noted otherwise, the r²SCAN and rev-vdW-DF2 values are VASP's, shifted by our DFT code's difference from it on single points in r²SCAN. The HSE06 value comes from the same code and supercells as its levels, with no dispersion forces. The rev-vdW-DF2 value comes from single points in VASP on r²SCAN's structures and spins, at each charge within 0.5 eV of the lowest in r²SCAN. HSE06's and rev-vdW-DF2's formation energies haven't been checked against measurements."], "members": [{"member": "In4AsP3 (P-43m)", "note": "It has no larger supercell.", "r²SCAN+rVV10": 1.73, "HSE06": 1.78, "rev-vdW-DF2": 1.53}, {"member": "InP (F-43m)", "r²SCAN+rVV10": 1.76, "HSE06": 1.8, "rev-vdW-DF2": 1.55}, {"member": "BP (F-43m)", "r²SCAN": 1.47, "rev-vdW-DF2": 1.31}, {"member": "GaP (F-43m)", "r²SCAN": 1.45, "HSE06": 1.53, "rev-vdW-DF2": 1.25}, {"member": "Ga3AlP4 (P-43m)", "note": "It has no larger supercell.", "r²SCAN": 1.76, "HSE06": 1.81, "rev-vdW-DF2": 1.54}, {"member": "InAlP2 (P-4m2)", "note": "It has no larger supercell.", "r²SCAN": 1.97, "HSE06": 1.95, "rev-vdW-DF2": 1.71}, {"member": "AlP (F-43m)", "r²SCAN": 2.83, "HSE06": 2.75, "rev-vdW-DF2": 2.56}, {"member": "GaAl3P4 (P-43m)", "r²SCAN": 2.43, "HSE06": 2.4, "rev-vdW-DF2": 2.17}, {"member": "InAl3P4 (P-43m)", "r²SCAN": 2.33, "HSE06": 2.29, "rev-vdW-DF2": 2.07}], "agreement": {"margin": 0.1, "all methods": {"on_each_member's_sign": {"agree": 9, "disagree": 0}, "on_each_pair's_order": {"agree": 29, "disagree": 0, "too_close_to_tell": 5}}, "HSE06 against rev-vdW-DF2": {"on_each_member's_sign": {"agree": 8, "disagree": 0}, "on_each_pair's_order": {"agree": 24, "disagree": 0, "too_close_to_tell": 4}, "mean_difference": 0.241, "mean_absolute_difference_as_percent_of_the_mean_size": 13.4, "mean_absolute_difference_in_changes_between_members_as_percent_of_their_mean_size": 6.7}, "r²SCAN against rev-vdW-DF2": {"on_each_member's_sign": {"agree": 7, "disagree": 0}, "on_each_pair's_order": {"agree": 19, "disagree": 0, "too_close_to_tell": 2}, "mean_difference": 0.233, "mean_absolute_difference_as_percent_of_the_mean_size": 12.9, "mean_absolute_difference_in_changes_between_members_as_percent_of_their_mean_size": 7.9}, "r²SCAN+rVV10 against rev-vdW-DF2": {"on_each_member's_sign": {"agree": 2, "disagree": 0}, "on_each_pair's_order": {"agree": 0, "disagree": 0, "too_close_to_tell": 1}, "mean_difference": 0.205, "mean_absolute_difference_as_percent_of_the_mean_size": 13.3, "mean_absolute_difference_in_changes_between_members_as_percent_of_their_mean_size": null}}}]}